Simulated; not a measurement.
{"formula": "GdRhIn2", "space_group": "Cmcm", "property": "Mössbauer parameters", "of": {"nucleus": "155Gd"}, "method": {"name": "r²SCAN", "program": "dft", "known_error": "In our tests its isomer shifts missed 17 measured ones by 0.02 mm/s on average, of a range of 0.7."}, "notes": ["The parameters are for atoms at rest. Velocities are for the γ ray of 86.5 keV. The coupling is eQVzz, for the ground level's tabulated quadrupole moment Q of +1270 mb (Stone, IAEA, INDC(NDS)-0833, 2021).", "The isomer shift is against a source in SmPd₃, from the density at the nucleus by a straight line that is fitted to the measured shifts of 17 sites. Thirteen of those sites are in closely related silicides, and none is in an oxide. In our tests on three metals, Vzz was 0.4 to 1.6 times the measured one.", "Spin–orbit coupling is left out, which can move the gradients at and beside Gd and In. In our tests it moved some heavy elements' by next to nothing, and Bi's in Bi₂Se₃ by over half.", "The gradients are those of the magnetic state, whose order, uneven filling of the orbitals or slight distortion can give a site a gradient or an asymmetry that the structure's symmetry forbids.", "Where the asymmetry is near 1, the signs and Vzz's axis say little.", "The remaining notes are on the crystal's structure and ground state.", "r²SCAN can choose the wrong magnetic order in a metal."], "structure": {"cell": {"a": 4.412, "b": 10.176, "c": 7.794}, "sites": [["Gd", "4c", 0, 0.0671, 0.25], ["Rh", "4c", 0, 0.7874, 0.25], ["In", "8f", 0, 0.355, 0.0507]], "relaxed_in": "r²SCAN", "starting_structure": "a calculated one from the Materials Project"}, "values": {"sites": {"Gd": {"isomer_shift_mm_per_s": 0.43, "quadrupole_coupling_mm_per_s": 6.24, "Vzz_1e21_V_per_m2": 14.2, "asymmetry": 0.82, "Vzz_axis": "along c"}}}, "ground_state": {"method": "r²SCAN", "program": "dft", "energy_above_hull_meV_per_atom": 0, "magnetic_order": "ferromagnetic"}, "notes_on_the_results": {"notes": ["No hyperfine field is given, since in our tests at Eu and Gd its contact part was 3 to 8 times the whole measured field."]}, "run_times": {"this_property": ["r²SCAN single point with electric field gradients, 2 runs (8 atoms, spin-polarised): 80 s (1,024 k-points) and 2.1 min (2,240 k-points) on 16 vCPUs (AMD EPYC)."]}}